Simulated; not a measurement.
{"formula": "CaBe2As2", "space_group": "P-3m1", "property": "Seebeck coefficient against doping and temperature", "of": {"carriers": "holes"}, "method": {"name": "Boltzmann equation at a constant relaxation time, on HSE06's bands with spin–orbit coupling, as our own script fitted them to its levels and r²SCAN's", "program": "The DFT code and BoltzTraP2 26.3.1", "known_error": "In our tests on 16 doped crystals with gaps under 1 eV in r²SCAN, it missed 66 measured coefficients by 20 μV/K in the median, and nine in ten by under 70."}, "notes": ["Each mass is that of one parabolic band with as many holes and the same conductivity or Seebeck coefficient.", "The values without an axis are for grains of all orientations side by side.", "While one sign of carrier conducts, the coefficient depends on how the relaxation time changes with energy, and not on its length. The second set of values has scattering in proportion to the density of states, which in doped crystals missed measurements by more, nearly always falling short, and sometimes had the wrong sign.", "Doping only moves the Fermi level in the static crystal's bands, which is crude at 10²¹ per cm³. Phonon drag and polarons are left out, and whether the crystal can be so doped or so heated isn't calculated."], "caution": "Some of these results are doubtful; see the notes after them.", "structure": {"cell": {"a": 3.873, "c": 6.788}, "sites": [["Ca", "1a", 0, 0, 0], ["Be", "2d", "1/3", "2/3", 0.3766], ["As", "2d", "1/3", "2/3", 0.7193]], "relaxed_in": "r²SCAN", "starting_structure": "a calculated one from the Materials Project"}, "values": {"net_doping_per_cm3": [1e+18, 1e+19, 1e+20, 1e+21], "seebeck_coefficient_microvolt_per_K": {"300 K": [327, 155, 69, null], "600 K": [452, 265, 127, null], "900 K": [525, 340, 175, null]}, "seebeck_coefficient_with_scattering_by_density_of_states_microvolt_per_K": {"300 K": [261, 91, 24, null], "600 K": [361, 174, 54, null], "900 K": [429, 238, 89, null]}, "seebeck_coefficient_by_axis_microvolt_per_K": {"a": {"300 K": [324, 151, 69, null], "600 K": [448, 261, 126, null], "900 K": [520, 336, 173, null]}, "c": {"300 K": [342, 170, 70, null], "600 K": [468, 279, 132, null], "900 K": [544, 352, 182, null]}}, "conductivity_over_relaxation_time_1e18_per_ohm_m_s": {"300 K": [0.099, 0.9, 7.1, null], "600 K": [0.083, 0.8, 6.9, null], "900 K": [0.074, 0.72, 6.6, null]}, "conductivity_over_relaxation_time_by_axis_1e18_per_ohm_m_s": {"a": {"300 K": [0.12, 1.1, 8.2, null], "600 K": [0.098, 0.94, 8.0, null], "900 K": [0.087, 0.84, 7.6, null]}, "c": {"300 K": [0.054, 0.53, 4.9, null], "600 K": [0.051, 0.51, 4.8, null], "900 K": [0.049, 0.48, 4.7, null]}}, "undoped_seebeck_coefficient_microvolt_per_K": {"600 K": 9, "900 K": -36}, "undoped_seebeck_coefficient_with_scattering_by_density_of_states_microvolt_per_K": {"600 K": 861, "900 K": 547}, "undoped_seebeck_coefficient_by_axis_microvolt_per_K": {"a": {"600 K": -108, "900 K": -129}, "c": {"600 K": 810, "900 K": 575}}, "undoped_conductivity_over_relaxation_time_1e18_per_ohm_m_s": {"600 K": 0.00013, "900 K": 0.0098}, "undoped_conductivity_over_relaxation_time_by_axis_1e18_per_ohm_m_s": {"a": {"600 K": 0.00018, "900 K": 0.013}, "c": {"600 K": 5.1e-05, "900 K": 0.0039}}, "undoped_carriers_of_each_sign_per_cm3": {"600 K": 890000000000000.0, "900 K": 7e+16}, "fermi_level_below_the_valence_band_top_eV": {"300 K": [-0.03, 0.05, 0.2, null], "600 K": [-0.13, 0.0, 0.18, null], "900 K": [-0.26, -0.08, 0.15, null]}, "conductivity_mass_in_electron_masses": {"300 K": [0.28, 0.31, 0.4, null], "600 K": [0.34, 0.35, 0.41, null], "900 K": [0.38, 0.39, 0.42, null]}, "seebeck_mass_in_electron_masses": {"300 K": [0.27, 0.3, 0.51, null], "600 K": [0.36, 0.38, 0.52, null], "900 K": [0.45, 0.47, 0.55, null]}, "highest_power_factor_over_relaxation_time_1e10_W_per_m_K2_s": {"300 K": 3.5, "600 K": 12, "900 K": 24}, "doping_at_that_power_factor_per_cm3": {"300 K": 2e+20, "600 K": 2e+20, "900 K": 4e+20}, "seebeck_coefficient_at_that_power_factor_microvolt_per_K": {"300 K": 58, "600 K": 93, "900 K": 106}, "with_a_coefficient_of_at_least_100_microvolt_per_K": {"highest_power_factor_over_relaxation_time_1e10_W_per_m_K2_s": {"300 K": 2.5, "600 K": 12}, "doping_at_that_power_factor_per_cm3": {"300 K": 3e+19, "600 K": 2e+20}, "seebeck_coefficient_at_that_power_factor_microvolt_per_K": {"300 K": 101, "600 K": 101}}, "gap_of_these_bands_eV": 1.14}, "ground_state": {"method": "r²SCAN", "program": "dft", "energy_above_hull_meV_per_atom": 0, "magnetic_order": "none"}, "notes_on_the_results": {"notes": ["The bands are r²SCAN's, corrected by a fit to HSE06's own levels at 61 k-points. Near the edges the fit misses a point that is left out of it by about 1 meV, on average.", "The bands have a gap of 1.14 eV, against a gap of 0.87 eV in r²SCAN with spin–orbit coupling.", "Within 0.3 eV of their top, the valence bands have maxima at Γ (one valley) and at Γ (one valley, 0.16 eV lower).", "The sums count the calculated bands' states within 1.2 eV of the band edges, with BoltzTraP2's limit on the Fermi function's argument (fd._FD_XMAX) set to 60. For the second set, our script finds the mean squared velocity at each energy in bins of 0.005 meV, on up to eight randomly shifted k-meshes.", "BoltzTraP2 interpolated the bands from 698 k-points that symmetry leaves distinct, and misses further points near the edges by about 1 meV. As a check, the sums were repeated with those further points in the interpolation, with other random shifts. That changes the given tables of Seebeck coefficients and conductivities by 2% or less, with a coefficient's size taken as at least 86 μV/K and at most 500.", "The undoped values hang on the gap, and the coefficient above all on the assumption that electrons and holes have the same relaxation time. At 900 K the two sets disagree even in its sign, so the bands alone don't settle it. At 600 and 900 K they hold only for a perfect crystal, since a real one's defects can outnumber so few carriers. At 300 K so few carriers cross the gap that they aren't given.", "A null Seebeck coefficient at one doping is where the Fermi level would lie over 0.5 eV beyond the gap, which wasn't calculated.", "The highest power factor is sought among the dopings of 10¹⁷ to 10²¹ per cm³ that give the coefficient the carriers' own sign, and leave the Fermi level within 0.5 eV of the gap. At 300 and 600 K its coefficient is under 100 μV/K in size, so the carriers' own conduction of heat would leave a poor thermoelectric.", "The remaining notes are on the crystal's structure and ground state.", "At its size, the gap in r²SCAN is typically 20 to 40% too narrow, by our tests, and can be under half the real one."]}, "run_times": {"this_property": ["r²SCAN+SOC single point with band energies, 4 runs (5 atoms, 243 k-points): from 7 s (bands at 54 k-points) to 18 s (bands at 179 k-points) on 16 vCPUs, summing to 49 s.", "r²SCAN+SOC single point with band energies, 3 runs (5 atoms, 243 k-points): from 11 s (bands at 4 k-points) to 18 s (bands at 17 k-points) on 4 vCPUs (Intel Xeon), summing to 46 s.", "Gaussian-process model of a hybrid's correction to the bands, 3 runs: 1 to 2 s each on 4 vCPUs (AMD EPYC), summing to 5 s.", "HSE06+SOC single point with band energies, 2 runs (5 atoms, 81 k-points, light settings): 32 s (bands at 20 k-points) and 93 s (bands at 28 k-points) on 16 vCPUs.", "BoltzTraP2, band interpolation and Boltzmann transport, 2 runs (5 atoms, 5 bands): 47 s (738 irreducible k-points) and 56 s (698 irreducible k-points) on 4 vCPUs (AMD EPYC).", "BoltzTraP2, band interpolation and search for valleys (5 atoms, 5 bands, 698 irreducible k-points): 27 s on 4 vCPUs (AMD EPYC).", "Together these used 58 vCPU-minutes."]}}